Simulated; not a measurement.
{"material": "amorphous Zn₄₄In₃₀Ga₂₆ oxide", "nominal_atomic_percent": {"Ga": 11.4, "In": 13.16, "O": 56.14, "Zn": 19.3}, "how_its_cells_were_made": "The learned potential PET-MAD-S 1.6 cooled 6 melts of about 98 atoms (starting temperature 3100 to 3600 K) at 68 to 79 K/ps, with its pressure corrected to DFT's, to 45% of their starting temperature, and then to 300 K in a few ps. VASP, in r²SCAN+rVV10 without spin, then relaxed each glass's atoms and volume at 0 K. Springs kept the hot anions from pairing. So fast a quench leaves more disorder than a real glass has, and the composition may really crystallise or unmix.", "cell": "Number 2 of 6. One cell's values scatter about the glass's.", "atoms_in_the_cell": {"Ga": 11, "In": 13, "O": 55, "Zn": 19}, "structure": {"method": "A learned potential's quench, last relaxed in r²SCAN+rVV10 by our DFT code.", "cubic_cell_side_angstrom": 10.686, "positions_angstrom": {"Ga": [[7.21, 3.58, 5.11], [3.85, 4.0, 5.1], [7.82, 0.01, 2.4], [9.71, 9.18, 7.44], [2.03, 3.56, 7.47], [4.74, 7.99, 10.67], [4.02, 7.49, 5.75], [5.13, 9.55, 7.67], [7.58, 1.07, 7.52], [9.26, 3.64, 7.23], [2.72, 0.88, 1.12]], "In": [[7.17, 9.41, 5.21], [1.1, 3.55, 10.41], [4.44, 9.76, 3.26], [10.63, 9.44, 2.69], [10.66, 6.26, 1.5], [0.02, 0.82, 9.08], [5.71, 2.1, 2.86], [8.02, 2.42, 10.32], [5.86, 10.69, 0.03], [10.59, 1.91, 2.13], [7.48, 7.46, 2.05], [2.08, 9.75, 6.09], [0.26, 4.07, 4.58]], "O": [[1.96, 5.96, 2.15], [8.76, 9.99, 3.87], [8.64, 5.16, 8.22], [2.22, 5.31, 7.85], [2.39, 3.53, 4.1], [9.16, 2.11, 8.29], [7.66, 2.74, 3.55], [1.74, 0.07, 10.29], [4.15, 1.39, 10.5], [8.62, 10.54, 6.52], [7.44, 9.33, 1.12], [5.92, 6.72, 0.55], [4.72, 3.66, 1.82], [8.94, 4.44, 5.5], [8.69, 6.86, 0.07], [7.06, 5.57, 2.95], [8.59, 7.91, 6.12], [0.47, 10.48, 7.21], [9.51, 7.38, 2.91], [0.77, 6.16, 5.01], [5.54, 8.23, 6.44], [3.59, 10.54, 7.57], [4.46, 9.42, 1.15], [0.44, 9.22, 4.77], [1.67, 2.31, 8.78], [1.51, 0.14, 2.42], [3.92, 1.04, 2.54], [1.82, 2.56, 1.44], [3.76, 3.17, 6.82], [0.23, 8.36, 0.86], [2.68, 7.92, 6.87], [6.26, 0.09, 3.63], [4.02, 5.83, 4.84], [3.3, 0.35, 4.99], [6.24, 8.07, 3.75], [9.32, 9.9, 9.14], [5.9, 4.26, 9.33], [5.61, 9.06, 9.36], [0.15, 1.84, 4.24], [6.84, 1.13, 9.22], [6.43, 5.18, 5.97], [0.5, 5.52, 10.27], [5.3, 2.91, 4.79], [6.95, 1.34, 1.26], [0.39, 3.53, 6.64], [9.51, 0.24, 1.59], [10.3, 4.19, 2.51], [7.69, 4.16, 0.66], [10.61, 7.63, 7.94], [7.25, 2.78, 6.8], [10.12, 2.3, 0.02], [3.29, 8.33, 4.23], [6.08, 0.17, 6.68], [3.02, 4.37, 10.53], [3.08, 7.68, 10.03]], "Zn": [[4.61, 3.31, 10.4], [5.9, 5.03, 1.44], [2.23, 1.48, 3.84], [10.01, 0.33, 5.17], [8.09, 6.12, 6.55], [9.86, 6.41, 9.18], [7.34, 5.54, 9.94], [2.52, 5.97, 9.62], [4.56, 1.31, 6.09], [8.39, 4.18, 2.48], [3.05, 0.89, 9.0], [2.27, 6.73, 3.81], [10.02, 7.52, 4.81], [1.75, 8.87, 10.55], [2.84, 4.23, 2.01], [5.76, 4.01, 7.5], [6.0, 6.28, 4.41], [9.09, 8.89, 0.02], [1.22, 6.63, 6.89]]}}, "density": {"method": "The volume that VASP's r²SCAN+rVV10 gave after the learned potential's quench.", "known_error": "It was 4% from the measured density (root mean square) in 45 oxide glasses and dense films.", "g_per_cm3": 5.96}, "thermal_conductivity": {"method": "Calculated by the harmonic theory of Allen and Feldman, in r²SCAN+rVV10 without spin, by our plane-wave PAW DFT code. That relaxed the cell's atoms again at its volume, to 0.003 eV/Å, and found its force constants by perturbation theory, at 500 eV and Γ. They were interpolated to 4×4×4 wavevectors, with the long-ranged forces of the Born charges. A mode's diffusivity sums its couplings to the others by the heat flux, and we gave that sum's delta function a Gaussian's standard deviation of 0.99 meV, which is four spacings of the lower half of the modes. The modes have Bose–Einstein statistics, and the structure is frozen at every temperature. Anharmonicity, the long free paths of sound waves, any electrons' heat and a film's interfaces are left out.", "known_error": "It usually reads low, and it failed its check on films. For about 55 bulk oxide glasses at room temperature, it gave a median 0.8 of the measured value, and 0.65 to 1.1 for eight in ten. About a quarter of those were measured as diffusivities, which we multiplied by our own heat capacities. For 19 oxide and nitride films the median was 0.8 too, but that range was 0.5 to 1.6, and it predicted the changes between one laboratory's films no better than assuming none. In–Zn and In–Ga–Zn oxides read 0.45 to 0.75, and no oxide of Hf or Zr could be checked. Other temperatures are nearly unchecked, and the cold values can be much lower still, as Si₃N₄'s was at 100 K.", "at_300_k_w_per_m_k": 0.782, "along_x_y_and_z_at_300_k_w_per_m_k": [0.753, 0.807, 0.787], "by_temperature_w_per_m_k": {"100 K": 0.453, "150 K": 0.588, "200 K": 0.679, "250 K": 0.74, "300 K": 0.782, "400 K": 0.833, "500 K": 0.86, "600 K": 0.876}}, "dielectric_response": {"method": "Perturbation theory in r²SCAN+rVV10 by our DFT code, on a shifted 2×2×2 mesh, with the ions' part from the harmonic modes at Γ. One soft mode can dominate that part in a cell.", "known_error": "These weren't themselves checked against measurements. In 356 oxide cells both constants were a median 2% above those of a method in VASP, whose static constant erred by about 25% against measured oxides. That one was 1.6 to 1.8 times too high for five of nine films with much La or Zr, and only 0.4 to 0.6 of the four highest measured constants, those of Nb₂O₅, SrTa₂O₆, LaLuO₃ and a bismuth borate.", "electronic_dielectric_constant": 4.15, "static_dielectric_constant": 13.7, "mean_born_charges_e": {"Ga": 2.92, "In": 3.24, "O": -2.07, "Zn": 2.1}}, "run_times": ["r²SCAN+rVV10 relaxation, perturbation theory with a field and Allen–Feldman sums in our DFT code (98 atoms): 664 s on 16 vCPUs (AMD EPYC)."]}